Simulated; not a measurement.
{"formula": "Y3Co2Ge3", "space_group": "Cmcm", "property": "Bader charges", "method": {"name": "r²SCAN, with Bader's analysis of the density", "program": "our DFT code", "known_error": "In our tests on over 100 crystals, our DFT code's and VASP's mean charges of an element differed by 0.01 e in the median, and by about 0.3 e at most, in perchlorates, where our DFT code's match a calculation with all the electrons."}, "notes": ["Sites are numbered by element in the order of the structure's list, and are given only where an element's atoms differ by 0.05 e or more.", "A Bader charge is not an oxidation state: in a salt it's usually smaller, and in an alloy it also counts how the atoms share the space.", "Our own script averages the atoms' charges, and gives any maximum of the density on a bond between two like atoms of a non-metal or metalloid to those atoms.", "Electrons between the atoms, as in an electride, count as an atom's unless the density has a maximum there.", "The remaining notes are on the crystal's structure and ground state.", "r²SCAN puts the magnetic metals Cr, Fe and Co too low in energy beside many of their compounds, so one that has been made can seem unstable, most of all where that element is among its competing phases.", "r²SCAN can give a metal moments that are too large, or that the real one lacks, and can choose the wrong order."], "values": {"mean_charges_e": {"Y": 1.61, "Co": -0.57, "Ge": -1.23}, "charges_of_unlike_sites_e": {"Ge1": -1.75, "Ge2": -0.98}, "mean_basin_volumes_Å3": {"Y": 15.9, "Co": 16.9, "Ge": 23.7}}, "structure": {"cell": {"a": 4.191, "b": 10.47, "c": 13.938}, "sites": [["Y", "4c", 0, 0.1367, 0.25], ["Y", "8f", 0, 0.4157, 0.1096], ["Co", "8f", 0, 0.29, 0.5867], ["Ge", "4c", 0, 0.8336, 0.25], ["Ge", "8f", 0, 0.122, 0.0411]], "relaxed_in": "r²SCAN", "starting_structure": "a calculated one from the Materials Cloud three-dimensional crystals database, as copied in the data set Massive Atomic Diversity"}, "ground_state": {"method": "r²SCAN", "program": "our DFT code", "energy_above_hull_meV_per_atom": 11, "magnetic_order": "antiferromagnetic"}, "run_times": {"this_property": ["Our DFT code, r²SCAN single point with Bader charges (32 atoms, 144 k-points, spin-polarised): 95 s on 16 vCPUs (AMD EPYC)."]}}